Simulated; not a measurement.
{"formula": "HfAuSi", "space_group": "Pnma", "property": "relaxed structure and formation energy", "method": {"name": "r²SCAN", "program": "our DFT code", "known_error": "On alloys and other crystals with few anions or none in our tests, it missed measured formation enthalpies by 0.05 eV per atom and volumes by 1.5% on average. Its competing phases and elements may have used any of our builds. Put on one zero, their energies agreed within 0.13 meV per atom in nine of ten, but about one magnetic run in fifty ended in another state."}, "notes": ["A learned potential took the relaxation's first steps, and DFT finished it. No distortion of lower symmetry was looked for, except any that an order of spins or orbitals brings, so the crystal may be unstable against one.", "The values with spin–orbit coupling rest on a further run, with no atom moved. All the others leave it out. In our tests on six compounds, our DFT code and VASP differed by 0.01 eV per atom on average in the coupling's effect on the formation energy.", "The hull is built from a list of measured and predicted phases of these elements, in the same method. Most of those were relaxed by a learned potential and then loosely by DFT, which in a few left the potential's cell as it was.", "In our tests the cohesive energies of 22 transition metals missed by 0.4 eV per atom on average, and a compound carries its elements' errors in proportion.", "The states at the Fermi level are averaged over about 0.1 eV.", "The formation energy is relative to hcp Hf, fcc Au and diamond Si.", "Our list of phases has no other structure of this formula, so none was compared."], "structure": {"cell": {"a": 6.646, "b": 4.003, "c": 7.659}, "sites": [["Hf", "4c", 0.0158, 0.25, 0.1814], ["Au", "4c", 0.1691, 0.25, 0.5778], ["Si", "4c", 0.2702, 0.25, 0.8895]], "relaxed_in": "r²SCAN", "before_relaxation": {"source": "a calculated one from the Alexandria database", "space_group": "Pnma", "cell": {"a": 6.665, "b": 4.021, "c": 7.735}, "sites": [["Hf", "4c", 0.0179, 0.25, 0.1814], ["Au", "4c", 0.167, 0.25, 0.5755], ["Si", "4c", 0.2675, 0.25, 0.887]]}}, "values": {"formation_energy_eV_per_atom": -0.576, "energy_above_hull_meV_per_atom": 33, "cohesive_energy_eV_per_atom": 5.39, "band_gap_eV": 0.0, "states_at_fermi_level_per_eV_per_atom": 0.38, "unenhanced_sommerfeld_coefficient_mJ_per_K2_per_mol_of_atoms": 0.9, "density_g_per_cm3": 13.15, "volume_Å3_per_atom": 16.98, "magnetic_order": "none", "formation_energy_with_spin_orbit_eV_per_atom": -0.602, "band_gap_with_spin_orbit_eV": 0.0, "states_at_fermi_level_with_spin_orbit_per_eV_per_atom": 0.39, "dimensions_of_bonding": 3, "is_polar": false, "nearest_neighbours_Å": {"Au–Si": 2.48, "Hf–Si": 2.8}, "neighbours": {"Hf": "5 Si (1 at 2.80, 2 at 2.81 and 2 at 2.93 Å), 6 Au at 2.99 to 3.20 Å and 4 Hf (2 at 3.43 and 2 at 3.49 Å)", "Au": "4 Si (1 at 2.48, 2 at 2.50 and 1 at 2.66 Å) and 6 Hf at 2.99 to 3.20 Å", "Si": "4 Au (1 at 2.48, 2 at 2.50 and 1 at 2.66 Å) and 5 Hf (1 at 2.80, 2 at 2.81 and 2 at 2.93 Å)"}, "shortest_distances_of_other_pairs_Å": {"Au–Au": 3.24, "Si–Si": 3.95}, "lowest_mixture_of_other_formulas": [{"formula": "HfSi", "space_group": "Pnma", "share_of_atoms": 0.5, "formation_energy_eV_per_atom": -0.857, "structure_is_from": "the Materials Project"}, {"formula": "HfAu4", "space_group": "Pnma", "share_of_atoms": 0.417, "formation_energy_eV_per_atom": -0.433, "structure_is_by_analogy": true}, {"formula": "Si", "share_of_atoms": 0.083}], "energy_above_that_mixture_meV_per_atom": 33}, "notes_on_the_results": {"notes": ["No lower state came from starting with parallel or opposed spins."]}, "run_times": {"relaxation_and_ground_state": ["The learned potential PET-MAD, first guess at the structure, which DFT may not use (12 atoms): 19 s on 4 vCPUs (Intel Xeon).", "Our DFT code, r²SCAN single point, 9 runs (12 atoms): from 11 s (168 k-points, light settings) to 44 s (168 k-points, spin-polarised, light settings) on 4 vCPUs, summing to 3.9 min.", "Our DFT code, r²SCAN single point, 4 runs: from 10 s (12 atoms, 168 k-points, spin-polarised, light settings) to 43 s (24 atoms, 96 k-points, spin-polarised, light settings) on 16 vCPUs, summing to 96 s.", "Our DFT code, r²SCAN relaxation, 2 runs (12 atoms): 12 s (450 k-points, 4 steps) and 19 s (200 k-points, 7 steps) on 16 vCPUs.", "Our DFT code, r²SCAN single point with band energies (12 atoms, 224 k-points, bands at 210 k-points): 21 s on 16 vCPUs (Intel Xeon).", "Our DFT code, r²SCAN single point with density of states (12 atoms, 108 k-points, 864-point k-mesh for the density of states): 15 s on 16 vCPUs (Intel Xeon).", "Our DFT code, r²SCAN+SOC single point with density of states (12 atoms, 108 k-points, 864-point k-mesh for the density of states): 29 s on 16 vCPUs (AMD EPYC).", "Together these used 68 vCPU-minutes."]}}